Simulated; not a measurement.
{"film": "amorphous In₂O₃", "guest": "Tl", "method": "Plane-wave PAW DFT in our DFT code, at Γ, in fixed periodic cells with one added atom of the guest. Many starts were proposed by a learned potential, and r²SCAN found every structure here, with a cutoff of 330 eV, coarse grids and a held total spin. Energies are single points at those structures, with a free spin and the program's search for lower electronic states, in r²SCAN, r²SCAN+rVV10 and PBEsol at 570 eV, and in HSE06 and DD-PBE0 at 510 eV. (The cutoffs are smooth, and the program's warnings quote their upper ends, 10% higher.) Another method may prefer another site, spin or path than r²SCAN's. DD-PBE0 is PBE0 with 1/ε∞ of exact exchange, here 0.23. A full shell with a wide gap was tested for a magnetic state only in r²SCAN. There is no spin–orbit coupling, and no thermal or zero-point term. A cell's highest filled and lowest empty Kohn–Sham levels are given where they lie at the guest, shifted for its images, which can put them outside the gap.", "cells": "The film is modelled by 6 periodic cells, with no surface, which were chosen from 8 for a low energy and a wide gap. First the learned potential PET-MAD-S 1.6 quenched them from the melt at a median rate of about 60 K/ps, with springs to keep hot anions from pairing. r²SCAN, in an earlier build of our DFT code, then aged each by keeping whichever of over 100 local disturbances lowered it, and r²SCAN+rVV10 relaxed it to zero stress. This record uses 2 of them.", "check_against_measurements": "We found no measured energy of solution or charge level to check these against. Ten ions' bonds in silica, two silicate glasses and As₂Se₃ were a mean of 3.7% from those in X-ray absorption, and mostly too long, which missed our mark of 3%. The measured ions have compensating charges nearby, which these lack, and six are in a glass of another composition.", "known_errors": "Cells scatter by a median 0.14 eV, and in 10 trials another seed's first search moved the stablest energy by a mean of 0.15 eV (each about 6% of a typical one), and at worst by 0.65 eV. In cells four times as large, 9 energies at charge +1 moved by a mean of 0.02 eV (about 1%), 16 at +2 by 0.10 eV (2%), and 10 at higher charges by 0.25 eV (5%), and at worst by 0.53 eV. About a tenth of charged sites have a potential that is centred away from the guest, and can be further off. VASP's r²SCAN, at the same structures, differed from 21 energies of solution by a mean of 0.04 eV (1.5%). A search twice as hard found a site over 0.1 eV lower for 16 of 81 charges, and ended that much higher for 3. Real films have rarer and deeper sites, and other defects, than a few small cells do, and their density may differ.", "film_alone": {"atoms_in_a_cell": {"In": 42, "O": 63}, "density_g_per_cm3": 7.13, "r²SCAN_permittivity_at_Γ_as_a_median_of_three_cells": {"static": 15.25, "optical": 4.4}, "gap_at_Γ_eV": {"r²SCAN": 1.14, "r²SCAN+rVV10": 1.1, "PBEsol": 0.56, "HSE06": 2.1, "DD-PBE0": 2.64}}, "definitions": "An energy of solution is that of moving one atom from its own crystal (hcp Tl, relaxed in each semilocal method on a dense mesh), or from the vacuum, to the lowest site found in a cell. Any electrons go to or from the middle of that method's gap. A real contact sets another Fermi level, and each eV higher adds the charge × 1 eV, so a negative energy needn't mean that the metal dissolves. A charge is the whole cell's, and needn't be the guest's oxidation state. Its images are corrected by Kumagai and Oba's scheme. Charges from 0 to +3 were tried. A learned potential relaxed over 100 starts in a cell, in its voids and its bonds, and at each charge r²SCAN relaxed the lowest few and some others. In cell 1 r²SCAN also started from low sites found there for Y, Ni and Ga. In cell 2 r²SCAN also started from low sites found there for Al, La and Fe. The guest replaces no atom, so a slow reaction with the film could end lower. A charge has values only if r²SCAN leaves no loose electron, hole or spin in the film in at least half of the cells, though the film's own bonds may take up or give a pair of electrons. A level under 0 or over the gap lies in a band. Two of the film's atoms count as bonded up to 0.33 Å over their covalent radii's sum, unless both are Si, Ge, B or P and they share two or more N, O or C neighbours. A bond is listed as broken or made only if their distance also changes by over 0.5 Å, and a metal's contacts with metals, Si or Ge aren't listed.", "references'_moments_μB": {"the_free_atom": 1.0}, "methods_agree_on": {"the_sign_from_its_crystal": true, "the_sign_from_the_free_atom": true}, "doubts": ["Some of these results are doubtful; see the notes after them."], "notes_on_the_results": {"doubts": ["At charge +1 in cell 2, in r²SCAN, r²SCAN+rVV10, PBEsol, HSE06 and DD-PBE0, an electron lies in the film, away from the guest.", "At charge +1 in cell 2, the program questions the state or energy in HSE06 and DD-PBE0 (gap_may_close)."]}, "run_times": ["the guest's starting places, by geometry alone, 2 runs: 7 to 8 s each on 4 vCPUs (AMD EPYC 9755).", "relaxations with a learned potential, and not DFT, 16 runs (106 atoms): 3 to 11 s each on one shared H100.", "relaxations at each charge, in r²SCAN at the searches' cutoff, in our DFT code, 2 runs (106 atoms): 38 to 77 s each on one H100.", "relaxations at each charge, in r²SCAN at the searches' cutoff, in our DFT code, 6 runs (106 atoms): 29 to 197 s each on 4 vCPUs (AMD EPYC 9755).", "relaxations of the film with the guest taken out, in r²SCAN at the searches' cutoff, in our DFT code, 5 runs (105 atoms): 228 to 523 s each on 4 vCPUs (AMD EPYC 9755, AMD EPYC 9845).", "single points in r²SCAN, with the search for lower states, in our DFT code, 4 runs (105 atoms): 61 to 150 s each on 8 vCPUs (AMD EPYC 9755).", "single points in r²SCAN, then r²SCAN+rVV10, then PBEsol, with the search for lower states, in our DFT code, 6 runs (105 to 106 atoms): 98 to 218 s each on 8 vCPUs (AMD EPYC, AMD EPYC 9755).", "single points in HSE06, then DD-PBE0, with the search for lower states, in our DFT code, 2 runs (105 atoms): 24 to 28 s each on one H200.", "single points in HSE06, then DD-PBE0, with the search for lower states, in our DFT code, 4 runs (106 atoms): 15 to 32 s each on one H100.", "the free atom in r²SCAN, in our DFT code (1 atoms): 1,729 s on 8 vCPUs (Intel Xeon).", "the free atom in r²SCAN+rVV10, in our DFT code (1 atoms): 663 s on 8 vCPUs (AMD EPYC).", "the free atom in PBEsol, in our DFT code (1 atoms): 1,357 s on 8 vCPUs (Intel Xeon).", "the free atom in HSE06, in our DFT code (1 atoms): 475 s on 8 vCPUs (Intel Xeon).", "the free atom in DD-PBE0, in our DFT code (1 atoms): 306 s on 8 vCPUs (AMD EPYC 9755).", "the guest's own crystal, relaxed in r²SCAN, in our DFT code (2 atoms): 27 s on 8 vCPUs (AMD EPYC).", "the guest's own crystal, relaxed in r²SCAN+rVV10, in our DFT code (2 atoms): 35 s on 8 vCPUs (Intel Xeon).", "the guest's own crystal, relaxed in PBEsol, in our DFT code (2 atoms): 21 s on 8 vCPUs (Intel Xeon)."]}